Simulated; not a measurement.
{"formula": "Ag3Zn7", "space_group": "C2/m", "property": "Bader charges", "method": {"name": "r²SCAN, with Bader's analysis of the density", "program": "our DFT code", "known_error": "In our tests on over 100 crystals, our DFT code's and VASP's mean charges of an element differed by 0.01 e in the median, and by about 0.3 e at most, in perchlorates, where our DFT code's match a calculation with all the electrons."}, "notes": ["A Bader charge is not an oxidation state: in a salt it's usually smaller, and in an alloy it also counts how the atoms share the space.", "Our own script averages the atoms' charges, and gives any maximum of the density on a bond between two like atoms of a non-metal or metalloid to those atoms.", "Electrons between the atoms, as in an electride, count as an atom's unless the density has a maximum there."], "values": {"mean_charges_e": {"Ag": -0.34, "Zn": 0.14}, "mean_basin_volumes_Å3": {"Ag": 17.6, "Zn": 13.8}}, "structure": {"cell": {"a": 14.157, "b": 3.914, "c": 5.521, "beta": 102.55}, "sites": [["Ag", "2a", 0, 0, 0], ["Ag", "4i", 0.1963, 0, 0.604], ["Zn", "2c", 0, 0, 0.5], ["Zn", "4i", 0.2007, 0, 0.1], ["Zn", "4i", 0.3992, 0, 0.1976], ["Zn", "4i", 0.4008, 0, 0.6984]], "relaxed_in": "r²SCAN", "starting_structure": "a calculated one from the Alexandria database"}, "ground_state": {"method": "r²SCAN", "program": "our DFT code", "energy_above_hull_meV_per_atom": 39, "magnetic_order": "none"}, "run_times": {"this_property": ["Our DFT code, r²SCAN single point with Bader charges (10 atoms, 648 k-points): 15 s on 16 vCPUs (AMD EPYC)."]}}